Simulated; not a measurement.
{"formula": "NbCo5", "space_group": "F-43m", "property": "magnetic ground state among collinear orders", "method": {"name": "r²SCAN", "program": "dft", "known_error": "On metals of V to Ni other than oxides and halides in our tests, it told rightly whether a magnet has a net moment or is an antiferromagnet in 82 of 96, made strong magnets' net moments 14% too large on average, and gave moments to 13 of 22 that have no magnetic order. Its competing phases and elements may have used any of our builds. Put on one zero, their energies agreed within 0.13 meV per atom in nine of ten, but about one magnetic run in fifty ended in another state."}, "notes": ["The moments are spins alone, and a site's is that within a sphere whose radius is about 0.4 of its atom's shortest bond.", "A label such as Co1 counts that element's sites, in the structure's order.", "Moments that are too large can reverse the polarisation's sign, as they do in iron.", "r²SCAN puts the magnetic metals Cr, Fe and Co too low in energy beside many of their compounds, so one that has been made can seem unstable, most of all where that element is among its competing phases.", "In our tests r²SCAN made most magnetic metals' net moments too large, a few by over half. A weak moment can be several times too large, and even a large one may not be real."], "caution": "Some of these results are doubtful; see the notes after them.", "structure": {"cell": {"a": 6.603}, "sites": [["Nb", "4a", 0, 0, 0], ["Co", "4c", 0.25, 0.25, 0.25], ["Co", "16e", 0.6242, 0.6242, 0.6242]], "relaxed_in": "r²SCAN", "starting_structure": "a calculated one from the Alexandria database"}, "values": {"magnetic_order": "ferrimagnetic", "kind_of_order_is_decided_in_this_method": true, "net_moment_μB_per_formula_unit": 7.6, "magnetisation_T": 1.23, "site_moments_μB": {"Nb": -0.52, "Co1": 1.81, "Co2": 1.77}, "spin_polarisation_at_fermi_level_percent": -51, "list_of_orders": [{"order": "parallel spins on Co1 and Co2 with Nb opposed", "energy_meV_per_magnetic_atom": 0}, {"order": "spins opposed in none of the Co2–Co2 pairs at 2.32 Å, half at 2.35 Å and 1/4 of the Co1–Co2 pairs at 2.74 Å", "energy_meV_per_magnetic_atom": 86}, {"order": "spins opposed in none of the Co2–Co2 pairs at 2.32 Å, none at 2.35 Å and all of the Co1–Co2 pairs at 2.74 Å", "energy_meV_per_magnetic_atom": 93}]}, "ground_state": {"method": "r²SCAN", "program": "dft", "energy_above_hull_meV_per_atom": 47}, "notes_on_the_results": {"notes": ["By their coarse meshes of k-points, the list's energies can be several meV off.", "The polarisation is averaged over about 0.1 eV, and is negative since it favours the minority spin.", "This is the lowest state found from 12 collinear starts. The list's distances and energies, per Co, are from rougher runs with fewer k-points, on the structure relaxed from parallel spins. With the two compared states relaxed and with the full k-points, the best other state whose large spins aren't parallel lies 73 meV per Co higher. The list leaves out further states, from +114 up."]}}